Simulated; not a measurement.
{"formula": "La3BiO3", "space_group": "C2/m", "property": "effective masses", "method": {"name": "r²SCAN without spin–orbit coupling or phonons, as the bare bands' conductivity masses, averaged over each edge's carriers at 300 K", "program": "The DFT code and BoltzTraP2 26.3.1", "known_error": "Without spin–orbit coupling, masses in compounds of Tl, Pb, Bi, Po or At can be far off, and in our tests on two lead chalcogenides were about four times the measured ones or more."}, "notes": ["A carrier's mass is the harmonic mean over directions.", "The distance to the next band is the least at one k-point, among the states within 0.1 eV of the edge.", "Spin–orbit coupling on its heavy atoms can change the masses markedly.", "Coordinates of k are in the reciprocal axes of the conventional cell.", "The remaining notes are on the crystal's structure and ground state.", "With spin–orbit coupling a gap in r²SCAN is usually too narrow, so it needn't be nearer the real one than the gap without."], "values": {"electron_mass_mₑ": 1.3, "electron_masses_by_direction_mₑ": {"at 2° from the normal to the ab plane": 0.79, "at 2° from a": 1.5, "along b": 3.0}, "electron_density_of_states_mass_mₑ": 2.4, "effective_density_of_conduction_states_at_300_K_per_cm3": 9.1e+19, "conduction_bottom_at": "near k = (1, 0.22, 0)", "distance_to_the_next_conduction_band_eV": 0.03, "hole_mass_mₑ": 0.36, "hole_masses_by_direction_mₑ": {"along b": 0.13, "at 17° from c": 4.2, "at 17° from the normal to the bc plane": 11}, "hole_density_of_states_mass_mₑ": 1.7, "effective_density_of_valence_states_at_300_K_per_cm3": 5.4e+19, "valence_top_at": "Γ", "distance_to_the_next_valence_band_eV": 0.0}, "structure": {"cell": {"a": 13.94, "b": 4.163, "c": 12.413, "beta": 118.75}, "sites": [["La", "4i", 0.1206, 0, 0.4426], ["La", "4i", 0.1284, 0, 0.9024], ["La", "4i", 0.3487, 0, 0.7951], ["Bi", "4i", 0.3772, 0, 0.3171], ["O", "4i", 0.0633, 0, 0.2007], ["O", "4i", 0.3105, 0, 0.5897], ["O", "4i", 0.3405, 0, 0.9885]], "relaxed_in": "r²SCAN", "starting_structure": "a guess, made by putting other elements into another crystal's structure, and relaxing or resizing it with learned potentials"}, "ground_state": {"method": "r²SCAN", "program": "dft", "energy_above_hull_meV_per_atom": 0, "magnetic_order": "none"}, "notes_on_the_results": {"notes": ["The remaining notes are on the crystal's structure and ground state.", "At its size, the gap in r²SCAN is typically 20 to 40% too narrow, by our tests, and can be under half the real one."]}, "run_times": {"this_property": ["r²SCAN single point with band energies, 6 runs (14 atoms, 80 k-points): from 9 s (bands at 53 k-points) to 34 s (bands at 298 k-points) on 16 vCPUs (AMD EPYC), summing to 2.1 min.", "r²SCAN single point with band energies (14 atoms, 80 k-points, bands at 1 k-point): 14 s on 4 vCPUs (AMD EPYC).", "BoltzTraP2, band interpolation and Boltzmann transport (14 atoms, 5 bands, 726 irreducible k-points): 35 s on 4 vCPUs (AMD EPYC).", "Together these used 37 vCPU-minutes."]}}